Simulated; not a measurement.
{"formula": "Ti4Ta2Sn3C3", "space_group": "C2/c", "property": "Bader charges", "method": {"name": "r²SCAN, with Bader's analysis of the density", "program": "our DFT code", "known_error": "In our tests on over 100 crystals, our DFT code's and VASP's mean charges of an element differed by 0.01 e in the median, and by about 0.3 e at most, in perchlorates, where our DFT code's match a calculation with all the electrons."}, "notes": ["A Bader charge is not an oxidation state: in a salt it's usually smaller, and in an alloy it also counts how the atoms share the space.", "Our own script averages the atoms' charges, and gives any maximum of the density on a bond between two like atoms of a non-metal or metalloid to those atoms.", "Electrons between the atoms, as in an electride, count as an atom's unless the density has a maximum there.", "The values leave out spin–orbit coupling.", "The remaining notes are on the crystal's structure and ground state.", "r²SCAN puts grey tin, the reference for Sn, about 0.1 eV per atom too far below white tin, the metal (against the real difference in Mehl et al., arXiv:2010.07168). So a metal's formation energy can be about 0.1 eV too high for each Sn atom, as our fit to measured intermetallics also finds, with a wide scatter. That changes its energy above the hull only where elemental Sn is a competing phase."], "values": {"mean_charges_e": {"Ti": 1.48, "Ta": 1.36, "Sn": -0.82, "C": -2.06}, "mean_basin_volumes_Å3": {"Ti": 9.8, "Ta": 14.3, "Sn": 24.7, "C": 12.9}}, "structure": {"cell": {"a": 9.492, "b": 5.489, "c": 14.225, "beta": 102.81}, "sites": [["Ti", "8f", 0.1109, 0.0789, 0.0834], ["Ti", "8f", 0.2203, 0.0853, 0.4166], ["Ta", "8f", 0.0579, 0.4149, 0.9174], ["Sn", "4e", 0, 0.919, 0.25], ["Sn", "8f", 0.1676, 0.4155, 0.2493], ["C", "4c", 0.25, 0.25, 0], ["C", "8f", 0.0837, 0.2488, 0.5]], "relaxed_in": "r²SCAN", "starting_structure": "a calculated one from the Open Quantum Materials Database"}, "ground_state": {"method": "r²SCAN", "program": "our DFT code", "energy_above_hull_meV_per_atom": 26, "magnetic_order": "none"}, "run_times": {"this_property": ["Our DFT code, r²SCAN single point with Bader charges (24 atoms, 243 k-points): 32 s on 16 vCPUs (AMD EPYC)."]}}